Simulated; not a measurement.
{"formula": "Sr2Al7Ge", "space_group": "P4mm", "property": "electric field gradients and quadrupole couplings", "method": {"name": "r²SCAN", "program": "dft", "known_error": "In our tests on 74 crystals, 83 quadrupole couplings of various elements lay typically 10% from the measured ones, and within 25% four times in five, though small ones can be far off."}, "notes": ["The gradients are for atoms at rest. Vzz is the tensor's principal value of largest size. A coupling is the size of eQVzz/h, for the isotope's tabulated quadrupole moment Q (Stone, IAEA, INDC(NDS)-0833, 2021). A site's number counts its element's sites in the structure's order."], "caution": "Some of these results are doubtful; see the notes after them.", "values": {"sites": {"Sr1": {"Vzz_1e21_V_per_m2": 0.86, "asymmetry": 0.0, "isotope": "87Sr", "quadrupole_coupling_size_MHz": 6.35, "highest_NQR_line_MHz": 1.06}, "Sr2": {"Vzz_1e21_V_per_m2": 1.28, "asymmetry": 0.0, "isotope": "87Sr", "quadrupole_coupling_size_MHz": 9.46, "highest_NQR_line_MHz": 1.58}, "Al1": {"Vzz_1e21_V_per_m2": -0.42, "asymmetry": 0.0, "Vzz_axis": "along c (towards a neighbouring Al)", "isotope": "27Al", "quadrupole_coupling_size_MHz": 1.49, "highest_NQR_line_MHz": 0.446}, "Al2": {"Vzz_1e21_V_per_m2": -0.13, "asymmetry": 0.0, "Vzz_axis": "along c (towards a neighbouring Al)", "isotope": "27Al", "quadrupole_coupling_size_MHz": 0.461, "highest_NQR_line_MHz": 0.138}, "Al3": {"Vzz_1e21_V_per_m2": 0.68, "asymmetry": 0.0, "Vzz_axis": "along c (towards a neighbouring Ge)", "isotope": "27Al", "quadrupole_coupling_size_MHz": 2.39, "highest_NQR_line_MHz": 0.718}, "Al4": {"Vzz_1e21_V_per_m2": -1.83, "asymmetry": 0.0, "Vzz_axis": "along c", "isotope": "27Al", "quadrupole_coupling_size_MHz": 6.49, "highest_NQR_line_MHz": 1.95}, "Al5": {"Vzz_1e21_V_per_m2": 1.81, "asymmetry": 0.42, "Vzz_axis": "at right angles to c", "isotope": "27Al", "quadrupole_coupling_size_MHz": 6.42, "highest_NQR_line_MHz": 1.86}, "Ge": {"Vzz_1e21_V_per_m2": -0.38, "asymmetry": 0.0, "isotope": "73Ge", "quadrupole_coupling_size_MHz": 1.82, "highest_NQR_line_MHz": 0.304}}}, "structure": {"cell": {"a": 4.482, "c": 10.954}, "sites": [["Sr", "1a", 0, 0, 0], ["Sr", "1b", 0.5, 0.5, 0.4976], ["Al", "1a", 0, 0, 0.3822], ["Al", "1a", 0, 0, 0.6229], ["Al", "1b", 0.5, 0.5, 0.1162], ["Al", "2c", 0.5, 0, 0.2483], ["Al", "2c", 0.5, 0, 0.752], ["Ge", "1b", 0.5, 0.5, 0.8829]], "relaxed_in": "r²SCAN", "starting_structure": "a calculated one from the Materials Project"}, "ground_state": {"method": "r²SCAN", "program": "dft", "energy_above_hull_meV_per_atom": 34, "magnetic_order": "none"}, "notes_on_the_results": {"notes": ["At Al2, a coarser mesh of k-points changes the gradient by 9%.", "By Löwdin's projections, Al3's p orbital along the axis of Vzz holds 0.68 electrons, and the two across it 0.78 each on average; Al4's p orbital along the axis of Vzz holds 0.81 electrons, and the two across it 0.65 each on average; Al5's p orbital along the axis of Vzz holds 0.57 electrons, and the two across it 0.70 each on average. These counts move charge from anions to cations, so they compare only between sites with like neighbours, and to about 0.03 electron. In our tests an imbalance of under 0.2 electron followed the gradient poorly.", "At Sr1, Sr2 and Ge, a coarser mesh of k-points may change the gradient by up to a quarter, or by 0.04 × 10²¹ V/m² where it is small."]}, "run_times": {"this_property": ["r²SCAN single point with electric field gradients (10 atoms, 1,800 k-points): 13 s on 16 vCPUs (AMD EPYC).", "r²SCAN single point with electric field gradients (10 atoms, 784 k-points): 21 s on 4 vCPUs (AMD EPYC).", "r²SCAN single point (10 atoms, 384 k-points): 21 s on 4 vCPUs (AMD EPYC).", "Together these used 6.3 vCPU-minutes."]}}